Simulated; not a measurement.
{"property": "binding of a point defect to a dislocation", "host": "ZnO", "host_structure": "wurtzite", "dislocation": "threading edge (a-type) dislocation", "burgers_vector": "1/3⟨11-20⟩, 3.24 Å long", "line": "[0001]", "glide_plane": "{1-100}", "form": "8 ring (rings as seen along the line)", "defect": "As in place of O", "series": ["Substitutes for O, and its vacancy, at the threading edge (a-type) dislocation (8 ring) in ZnO, by defect", "As in place of O at the dislocations of ZnO, by dislocation"], "definition": "The defect's energy in the perfect crystal less that at its best place found at the core, each over the same cell without it, so that a positive value means attraction. The defect is defined by the atoms added and removed, and may take any shape. The main value has the Fermi level at the middle of each method's own gap, and on each side the charge that HSE06 makes stable there, among those found. The cores' own bands keep their filling. The guest has left its site and is bonded to three or more O, as when it changes places with a neighbour, both at the core and in the perfect crystal. No start had the guest and that neighbour far apart, which may be lower still.", "cell": "A periodic cell of 680 atoms, 10.4 Å long along the line, has two straight dislocations of opposite sign. Each lies 18 Å from the nearest other, and the cell was strained to cancel its mean stress, except along the line. One dislocation takes the defect.", "method": "Plane-wave PAW DFT in our DFT code, at 0 K, with no vibrations or spin–orbit coupling. Every run has a cutoff of 330 eV (the middle of its fade, and below the program's default for many elements) and Gaussian smearing of 0.01 eV. r²SCAN relaxed the structures, at its own lattice. The values in HSE06 and a dielectric-dependent r²SCAN hybrid (23.0% exact exchange, which is 1/ε∞ in r²SCAN) are single points on those. Each supercell's energy follows our DFT code's search for lower electronic states, magnetic ones included. The reference is a perfect supercell of 672 atoms with the same length along the line. Forces are under 0.02 eV/Å, at the k-point (¼, ¼, ¼). Charged cells have Kumagai and Oba's correction, with r²SCAN's static permittivity (a mean of 9.1), and the two cells are aligned by the potential at the atoms farthest from the cores. A charge counts only where our own test finds its carriers bound to the defect, and not spread through the cell or along a core. A carrier that only a hybrid's own relaxation would trap is missed.", "search": "At the core the learned potential PET-MAD made 62 relaxations, from unlike sites and from random leaps. At each charge of the main search another learned potential relaxed 42 starts. DFT relaxed 41 structures: the lowest of those and some sites picked for their strain or bonding, and at other charges its own lowest, and some in which the guest had changed places with a neighbour, on selected bonds only. The perfect crystal was searched likewise, with 21 in DFT, some from such a change of places.", "known_errors": "This kind of calculation missed its small check against measurements. In Si, r²SCAN binds neutral O 44% and neutral B 90% more strongly than measured, and neutral Au 53% more weakly, though measurements average over sites. A weaker check of sites, mostly against images of nitride alloys, passed with 9 of 10: in eight cases in GaN, AlN and diamond (four from one experiment) r²SCAN puts the solute on the observed side of the core, as its size alone would, and in GaN it picks the dislocation that gathers more Al, but not the one that gathers more Mg. Binding energies in other hosts, and the charge levels, are unchecked. In 15 repeats, a cell with 1.8 times the atoms changed r²SCAN's binding by 0.025 eV (3%) on average, and by up to 0.08 eV (20%) for a charged dopant in GaAs. In 5, a longer line changed it by 0.016 eV (1%) on average. In 29 random cases, two searches from different seeds, one twice as wide and neither with exchanges of atoms, gave main values within 0.05 eV in 25. For a vacancy and an interstitial in SiC they differed by 0.6 and 0.7 eV (19 and 66%). In 6 cases the energy at some charge differed by over 0.1 eV, so the other charges and the levels are less sure. On 67 bindings in 14 semiconductors, r²SCAN in VASP differed by 0.024 eV (2%) on average, and at most by 0.18 eV (43%), for Cu in InP. That leaves out five in which VASP ended in another spin state, and those in which it gave no value. In 58 tests of r²SCAN, PBEsol and RPBE on small cells, these settings gave forces within 0.5% of those at 600 eV with the default cores.", "doubts": ["Some of these results are doubtful; see the notes after them."], "charge": {"at_the_core": 3, "in_the_perfect_crystal": 3}, "by_charge": {"+5": {"r²SCAN at the core": "3 O at 1.76–1.80 Å, 0.0 μB, and metastable, as freeing carriers to a band gains 0.24 eV", "r²SCAN in the perfect crystal": "3 O at 1.79–1.82 Å, 0.0 μB"}, "+2": {"r²SCAN at the core": "not calculated"}, "+1": {"r²SCAN at the core": "1 O at 1.91 Å, 0.0 μB", "binding_eV": {"r²SCAN": 2.95, "HSE06": 3.46}}, "0": {"r²SCAN at the core": "5 Zn at 2.42–2.55 Å, 1.0 μB, and metastable, as freeing carriers to a band gains 0.15 eV", "r²SCAN in the perfect crystal": "4 Zn at 2.33–2.34 Å, 1.0 μB"}, "−1": {"r²SCAN at the core": "5 Zn at 2.36–2.51 Å, 0.0 μB", "r²SCAN in the perfect crystal": "4 Zn at 2.29–2.30 Å, 0.0 μB", "binding_eV": {"r²SCAN": 2.39, "HSE06": 2.65}}}, "by_place": {"about": "r²SCAN's binding at each unlike place that it relaxed, with the charge −1 there and in the perfect crystal. It leaves out 6 where the defect didn't hold that charge or the other dislocation changed, which may be lower. Where the guest has left its site, x and y are its own, and the volume is that site's.", "columns": ["x from the core's middle (Å)", "y", "the clean site's volume (% over the crystal's)", "nearest atoms", "binding (eV)"], "rows": [[1.4, 1.8, 8.7, "5 Zn at 2.36–2.51 Å", 2.39], [3.0, 2.4, 1.6, "4 Zn + 1 O at 2.35–2.89 Å", 1.71], [13.5, 3.1, 0.0, "4 Zn at 2.29–2.31 Å", 0.08, "between the dislocations"]]}, "structures_in_r²SCAN": {"about": "Of the main states. Atoms are given in Å from the guest, with z along the line, and at the core y normal to {1-100}. The crystal's nearest neighbours are 1.97 Å apart. A Löwdin charge depends on its basis, and suits only a comparison of the two places.", "clean_core": {"period_ang": 5.21, "in_5.21_ang_of_line": {"rings_of_3_4_5_or_7_atoms": {}, "atoms_without_their_four_usual_neighbours": {"O bonded to 3 Zn": 1, "Zn bonded to 3 O": 1}}, "shortest_and_longest_bonds_ang": {"Zn–O": [1.86, 2.1]}, "least_and_greatest_bond_angle_deg": [86, 135]}, "at_the_core": {"ang_from_the_core's_middle": 4.4, "side": "away from the extra half-plane (stretched)", "clean_site's_Voronoi_volume_percent_over_the_crystal's": 8.7, "clean_site's_neighbours": {"Zn": 4}, "electron's_potential_energy_at_the_clean_site_over_the_far_atoms'_eV": -0.08, "nearest_atoms": "3 O at 1.75–1.84 Å", "ang_off_its_site": 2.21, "host_atoms_that_moved_over_0.3_bonds": 5, "Lowdin_charge_e": 1.11, "moment_added_to_the_cell_muB": 0.0, "charge_correction_eV": 0.44, "shape": "The guest has left its site and is bonded to O, as when it changes places with a neighbour. The clean site is the one that it has left.", "atoms": ["As 0.00 0.00 0.00", "O 0.31 0.29 1.70", "O -0.12 1.72 -0.56", "O 1.66 -0.51 -0.60", "Zn -0.77 -2.93 0.31", "Zn 1.87 -0.65 2.57", "Zn 1.71 -0.60 -2.73", "Zn 2.17 -2.48 -0.02", "Zn -0.20 2.08 2.56", "Zn 1.56 2.92 0.05", "Zn -0.21 1.99 -2.67", "O 0.03 0.17 -3.38", "O -0.90 -2.57 2.15", "Zn -2.19 2.69 0.09", "Zn 3.46 0.42 0.03"]}, "in_the_perfect_crystal": {"nearest_atoms": "3 O at 1.82–1.83 Å", "ang_off_its_site": 1.93, "host_atoms_that_moved_over_0.3_bonds": 1, "Lowdin_charge_e": 1.08, "moment_added_to_the_cell_muB": 0.0, "charge_correction_eV": 0.46, "shape": "The guest has left its site and is bonded to O, as when it changes places with a neighbour.", "atoms": ["As 0.00 0.00 0.00", "O 0.16 1.74 -0.50", "O 1.59 -0.72 -0.50", "O 0.15 0.09 1.83", "Zn -1.58 -0.90 2.59", "O 0.03 0.02 -3.19", "Zn 1.70 -0.88 -2.63", "Zn 0.08 1.92 -2.63", "Zn 1.72 -2.81 0.03", "Zn -1.58 2.90 0.02", "Zn 1.80 -0.91 2.66", "Zn 0.10 2.02 2.65", "Zn -1.60 -0.92 -2.81", "Zn 1.81 2.91 0.05", "Zn 3.43 0.12 0.05", "Zn -3.52 0.32 0.17", "Zn -1.49 -3.21 0.18"]}}, "notes_on_the_results": {"doubts": ["At the main charge, a state 0.51 eV lower in r²SCAN was set aside, as the other dislocation's bonds had changed in it. ", "Atoms over two bonds from the defect moved by up to 4.2 Å, so the core has shifted or been rebuilt, or the guest has driven an atom off, and the value holds for one defect in each 10 Å of line."]}, "run_times": ["r²SCAN relaxation of the host alone in the dipole's cell, with a search for lower electronic states, in our DFT code (680 atoms): 58 s on one H100.", "a search of a defect's sites and shapes, with the learned potential PET-MAD, 2 runs (672 to 680 atoms): 316 to 328 s each on 16 vCPUs (AMD EPYC).", "r²SCAN relaxation of the defect in the dipole's cell, with a search for lower electronic states, in our DFT code, 41 runs (680 atoms): 40 to 331 s each on one H100.", "relaxations with a learned potential, and not DFT, 11 runs (672 to 680 atoms): 6 to 35 s each on one shared H100.", "r²SCAN relaxation of the host after the guest has left, in the dipole's cell, with a search for lower electronic states, in our DFT code, 7 runs (680 atoms): 44 to 84 s each on one H100.", "HSE06 single point of the defect in the dipole's cell, with a search for lower electronic states, in our DFT code, 4 runs (680 atoms): 88 to 106 s each on one H100.", "HSE06 single point of the host alone in the dipole's cell, with a search for lower electronic states, in our DFT code (680 atoms): 89 s on one H100.", "r²SCAN relaxation of carriers that the clean core traps, in the dipole's cell, with a search for lower electronic states, in our DFT code, 9 runs (680 atoms): 41 to 124 s each on one H100.", "dielectric-dependent r²SCAN hybrid single point of the defect in the dipole's cell, with a search for lower electronic states, in our DFT code (680 atoms): 123 s on one H100.", "dielectric-dependent r²SCAN hybrid single point of the host alone in the dipole's cell, with a search for lower electronic states, in our DFT code (680 atoms): 114 s on one H100.", "r²SCAN relaxation of the host alone in the perfect supercell, with a search for lower electronic states, in our DFT code (672 atoms): 620 s on 32 vCPUs (AMD EPYC).", "r²SCAN relaxation of the defect in the perfect supercell, with a search for lower electronic states, in our DFT code, 21 runs (672 atoms): 37 to 320 s each on one H100.", "HSE06 single point of the defect in the perfect supercell, with a search for lower electronic states, in our DFT code, 6 runs (672 atoms): 84 to 120 s each on one H100.", "HSE06 single point of the host alone in the perfect supercell, with a search for lower electronic states, in our DFT code (672 atoms): 86 s on one H200.", "dielectric-dependent r²SCAN hybrid single point of the defect in the perfect supercell, with a search for lower electronic states, in our DFT code (672 atoms): 114 s on one H100.", "dielectric-dependent r²SCAN hybrid single point of the host alone in the perfect supercell, with a search for lower electronic states, in our DFT code (672 atoms): 106 s on one H200."]}